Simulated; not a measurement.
{"formula": "Y3Pt2Sn3", "space_group": "Cmcm", "property": "optical response and colour of a metal", "method": {"name": "r²SCAN", "program": "dft", "known_error": "In our tests on 21 metals, its reflectance near 633 nm missed the measured one by 4 percentage points in the median, but by 19 to 28 in copper, TiN and AuAl₂, and in an earlier test by 38 in VN."}, "notes": ["The spectrum is that of independent particles, without local fields or spin–orbit coupling. The free electrons' damping isn't calculated, but taken as 0.1 eV. The transitions between bands are smeared by 0.1 eV, and their lifetimes, which would smooth peaks and dips, are left out.", "A reflectance is a flat surface's at normal incidence, and the colour is that of its mirror reflection in daylight. They and ε are means over polarisations. The film is free-standing and has that mean ε, and the sunlight is AM1.5G. The sphere is far smaller than the wavelength, and a value for a range is a mean over photon energy.", "The lowest plasmon is taken as the first energy at which ε₁ rises through zero with an ε₂ under 2, or under 5 if that zero is sharp. The strongest peak of energy loss can lie far higher. Over 8 eV ε₁ often grazes zero, so the plasmon can be many eV wide, and another zero could have counted. Its energy hasn't been tested against measurement."], "structure": {"cell": {"a": 4.546, "b": 10.857, "c": 15.161}, "sites": [["Y", "4c", 0, 0.1454, 0.25], ["Y", "8f", 0, 0.4188, 0.1112], ["Pt", "8f", 0, 0.302, 0.609], ["Sn", "4c", 0, 0.853, 0.25], ["Sn", "8f", 0, 0.1283, 0.0331]], "relaxed_in": "r²SCAN", "starting_structure": "a guess, made by putting other elements into a known structure and scaling its cell"}, "values": {"unscreened_plasma_energy_of_free_electrons_eV": 2.7, "least_unscreened_plasma_energy_over_polarisations_eV": 2.08, "polarisation_of_plasmon_and_onset": "along a", "lowest_plasmon_eV": 13.76, "interband_onset_eV": null, "reflectance_percent": {"450 nm": 45, "550 nm": 45, "633 nm": 48, "650 nm": 48}, "permittivity_at_633_nm": {"ε1": 3.0, "ε2": 16}, "interband_ε2": {"0.5 eV": 30, "0.75 eV": 31, "1 eV": 32, "1.25 eV": 23, "1.5 eV": 20, "2 eV": 16, "3 eV": 13, "5 eV": 8.7}, "colour_CIELAB": {"L*": 73, "a*": 0, "b*": 0, "C*": 0}, "sunlight_absorbed_by_an_opaque_piece_percent": 49, "daylight_through_a_10_nm_film_percent": 29, "width_of_hyperbolic_range_eV": 0.0, "absorption_of_a_small_sphere_in_water_um2_per_um3": {"400 to 700 nm": 15, "700 to 1350 nm": 5.8}, "mean_interband_ε2_from_800_to_2500_nm": 27}, "ground_state": {"method": "r²SCAN", "program": "dft", "energy_above_hull_meV_per_atom": 20, "magnetic_order": "none"}, "notes_on_the_results": {"notes": ["The free electrons' plasma energy is 2.70 eV (3.3 along a, 2.6 along b and 2.1 along c). The plasmon is given for light polarised along a, where the crystal conducts best. That polarisation's ε₁ first rises through zero at 0.85 eV, but with an ε₂ of 20 that is too damped to count as a plasmon. The lowest zero that is sharp, or has little loss, is the plasmon at 13.76 eV.", "For light polarised along a, the ε₂ of the transitions between bands is already over 1 at 0.3 eV, the lowest energy that is looked at, so no onset is given. A clear window, in which it stays under 1 just above the plasmon, is looked for only where the plasmon lies under 5 eV.", "At 633 nm, depending on the polarisation, it reflects 44% along a, 48% along b and 51% along c, a contrast of 6 points by the unrounded values.", "The absorption of a small sphere of it in water has no strong, clear peak between 0.5 and 5 eV, but rises to 56 μm² per μm³ by 5 eV. The sphere's plasmon needs ε₁ near −3.5 and a small ε₂.", "From 4.44 eV to 5.82 eV, ε₁ is negative for one polarisation and positive for another, and that is the widest of several such stretches. But to count as hyperbolic it has to be larger in size than ε₂ in both, and no such range is 0.05 eV wide. Within that stretch it comes nearest at 5.40 eV, where ε is −1.4 + 8.5i along a, 1.3 + 7.6i along b and −1.9 + 8.4i along c."]}, "run_times": {"this_property": ["r²SCAN single point with independent-particle optics (16 atoms, 160 k-points, 40-point k-mesh for the optics, 267 bands, k·p interpolation between the k-points): 3.8 min on 4 vCPUs (AMD EPYC)."]}}